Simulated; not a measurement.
{"formula": "Mg2ScTi3S8", "space_group": "R-3m", "property": "electric field gradients and quadrupole couplings", "method": {"name": "r²SCAN", "program": "dft", "known_error": "In our tests on 74 crystals, none a known magnet or with a U, 83 quadrupole couplings lay typically 10% from the measured ones, but small ones can be far off, and in four salts with nearly degenerate d orbitals Fe's Mössbauer splittings were mostly 1.6 to 3 times too large."}, "notes": ["The gradients are for atoms at rest. Vzz is the tensor's principal value of largest size. A coupling is the size of eQVzz/h, for the isotope's tabulated quadrupole moment Q (Stone, IAEA, INDC(NDS)-0833, 2021). A site's number counts its element's sites in the structure's order.", "The gradients are those of the magnetic state, whose order, uneven filling of the orbitals or slight distortion can give a site a gradient or an asymmetry that the structure's symmetry forbids. Where it makes a site's atoms differ, the largest is given. An NQR line leaves out the hyperfine field of that order, which would split it.", "The remaining notes are on the crystal's structure and ground state.", "r²SCAN can give a metal moments that are too large, or that the real one lacks, and can choose the wrong order."], "caution": "Some of these results are doubtful; see the notes after them.", "structure": {"cell": {"a": 7.344, "c": 18.288}, "sites": [["Mg", "6c", 0, 0, 0.3728], ["Sc", "3a", 0, 0, 0], ["Ti", "9d", 0.5, 0, 0.5], ["S", "6c", 0, 0, 0.2402], ["S", "18h", 0.1568, 0.8432, 0.089]], "relaxed_in": "r²SCAN", "starting_structure": "a calculated one from the Materials Project"}, "values": {"sites": {"Mg": {"Vzz_1e21_V_per_m2": -0.4, "asymmetry": 0.0, "isotope": "25Mg", "quadrupole_coupling_size_MHz": 1.91, "highest_NQR_line_MHz": 0.574}, "Sc": {"Vzz_1e21_V_per_m2": -0.44, "asymmetry": 0.0, "Vzz_axis": "along c", "isotope": "45Sc", "quadrupole_coupling_size_MHz": 2.33, "highest_NQR_line_MHz": 0.5}, "Ti": {"Vzz_1e21_V_per_m2": 5.02, "asymmetry": 0.61, "isotope": "49Ti", "quadrupole_coupling_size_MHz": 30.0, "highest_NQR_line_MHz": 6.18}, "S1": {"Vzz_1e21_V_per_m2": -0.27, "asymmetry": 0.0, "isotope": "33S", "quadrupole_coupling_size_MHz": 0.455, "highest_NQR_line_MHz": 0.227}, "S2": {"Vzz_1e21_V_per_m2": -0.76, "asymmetry": 0.43, "isotope": "33S", "quadrupole_coupling_size_MHz": 1.28, "highest_NQR_line_MHz": 0.66}}}, "ground_state": {"method": "r²SCAN", "program": "dft", "energy_above_hull_meV_per_atom": 56, "magnetic_order": "antiferromagnetic", "kind_of_order_is_decided_in_this_method": false}, "notes_on_the_results": {"notes": ["At Mg, Ti, S1 and S2, a coarser mesh of k-points may change the gradient by up to a quarter, or by 0.04 × 10²¹ V/m² where it is small.", "The remaining notes are on the crystal's structure and ground state.", "The magnetic order is undecided, since the lowest states are too close to rank with confidence.", "The ground state's bands, in r²SCAN, touch or overlap only slightly, and that functional can close a real gap."]}, "run_times": {"this_property": ["r²SCAN single point with electric field gradients, 2 runs (28 atoms, spin-polarised): 23 s (108 k-points) and 36 s (196 k-points) on 16 vCPUs."]}}